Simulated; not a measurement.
{"formula": "Sr3IrIn", "space_group": "Pmmn", "property": "orbital make-up of the electronic states", "method": {"name": "r²SCAN, with Löwdin's projections of the states", "program": "our DFT code", "known_error": "In our tests on 61 crystals, our DFT code and VASP agreed within 0.05 eV on a centre and 1 point on a share nine times in ten, but another choice of orbitals often changes a share by 10 to 60% of itself, and typically moves a centre by 0.1 eV, or by 0.3 for an early metal's d and 0.7 for a metal's p."}, "notes": ["Our DFT code projects the states on free atoms' orbitals, made orthogonal by Löwdin's method, and our own script averages over energy, so counts and shares are approximate.", "A shell's centre is the mean energy of the middle 80% of its filled states, over all its element's atoms, and its marks are the means around their 10% and 90% points. Its count includes its share of the bonds, so a formally empty shell has one too.", "Energies are from the Fermi level, and states are counted down to −12 eV, or −17 for In 5s and In 5p. A shell may have gaps between its marks, so its centre is a mean and needn't be a level. Weight in a distant band can pull a mark far out, and the centre too.", "Densities of states are of both spins, and are converged to about 5%, except beside narrow peaks and in dips. Those at the Fermi level are averaged over about 0.1 eV, so beside a steep edge they take in its tail.", "The rest of the states lies in shells that aren't named, such as most elements' outer s, or in no orbital, as between the atoms. Most metals' empty p shells aren't projected on, so their neighbours' counts and shares take in part of that weight.", "The empty d shell of Sr is projected on for the shares, and not for the counts.", "The d shell of Sr is wide enough to take in part of the neighbours' states, so its weight at the Fermi level can be too high.", "These states are calculated without spin–orbit coupling, which would split In 5p and Ir 5d."], "values": {"filled_shells": {"Ir 5d": {"electrons_per_atom": 8.8, "centre_eV": -1.85, "lower_mark_eV": -2.3, "upper_mark_eV": -1.2}, "In 5s": {"electrons_per_atom": 1.6, "centre_eV": -5.33, "lower_mark_eV": -6.3, "upper_mark_eV": -2.1}, "In 5p": {"electrons_per_atom": 2.8, "centre_eV": -1.52, "lower_mark_eV": -2.9, "upper_mark_eV": -0.2}}, "states_at_the_fermi_level_per_eV_per_atom": 0.76, "mean_states_per_eV_per_atom_in_ranges_from_the_fermi_level": {"−1.5 to 0 eV": 0.58, "−0.3 to 0 eV": 0.69, "0 to 0.3 eV": 0.84, "0 to 1.5 eV": 0.7}, "shares_at_the_fermi_level_percent": {"Sr 4d": 42, "In 5p": 27, "Ir 5d": 11, "In 5s": 1, "the rest": 19}, "states_at_the_fermi_level_per_eV_per_atom_of_its_element": {"Sr 4d": 0.53, "Ir 5d": 0.43, "In 5s": 0.022, "In 5p": 1.05}}, "structure": {"origin_choice": 2, "cell": {"a": 4.169, "b": 11.075, "c": 7.735}, "sites": [["Sr", "2a", 0.25, 0.25, 0.1204], ["Sr", "4e", 0.25, 0.0663, 0.7224], ["Ir", "2b", 0.25, 0.75, 0.1771], ["In", "2b", 0.25, 0.75, 0.5216]], "relaxed_in": "r²SCAN", "starting_structure": "a calculated one from the Alexandria database"}, "ground_state": {"method": "r²SCAN", "program": "our DFT code", "energy_above_hull_meV_per_atom": 117, "magnetic_order": "none"}, "notes_on_the_results": {"notes": ["Within 1.5 eV of the Fermi level the density of states, per eV and atom and averaged over about 0.1 eV, is highest (0.90) at +0.15 eV. Within 1.5 eV of the Fermi level it is lowest (0.42) at −0.60 eV."]}, "run_times": {"this_property": ["Our DFT code, r²SCAN single point with density of states, 2 runs (10 atoms, 180 k-points, 864-point k-mesh for the density of states): 32 to 36 s each on 16 vCPUs (AMD EPYC).", "Of these, the runs added for the analysis of the shells (methods run: r²SCAN) used 9.6 vCPU-minutes.", "Of these, the runs added for the analysis of the Fermi level (methods run: r²SCAN) used 8.5 vCPU-minutes.", "A calculation may also rest on runs that weren't added for it."]}}